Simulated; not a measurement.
{"formula": "AuSn", "space_group": "P6_3/mmc", "property": "relaxed structure and ground state", "method": {"name": "revPBE", "program": "dft", "in_general": "The crystal is relaxed with density functional theory in a plane-wave PAW code, using revPBE, a GGA functional, with spin. DFT starts from a learned potential's guess (PET-MAD or PET-OMat) where that lies near the starting structure, and from the starting structure too where the guess goes far. A few collinear magnetic orders are tried wherever a moment survives, and the relaxation keeps the starting symmetry unless such an order lowers it. All this is at 0 K, for perfectly ordered crystals, without zero-point energy, spin–orbit coupling, a Hubbard U or long-range dispersion forces."}, "structure": {"cell": {"a": 4.448, "c": 5.703}, "sites": [["Au", "2a", 0, 0, 0], ["Sn", "2c", "1/3", "2/3", 0.25]], "relaxed_in": "revPBE", "starting_structure": "a measured one from the Crystallography Open Database", "before_relaxation": {"space_group": "P6_3/mmc", "cell": {"a": 4.323, "c": 5.523}, "sites": [["Au", "2a", 0, 0, 0], ["Sn", "2c", "1/3", "2/3", 0.25]]}}, "values": {"volume_Å3_per_atom": 24.43, "density_g_per_cm3": 10.73, "formation_energy_eV_per_atom": -0.172, "band_gap_eV": 0.0, "magnetic_order": "none"}, "measured": ["Measured at an unlisted temperature: a = 4.323 Å and c = 5.523 Å (Zeitschrift für Physikalische Chemie, Abteilung B: Chemie der Elementarprozesse, Aufbau der Materie 14, 91, 1931; COD 1510301). Cells that old were often given in kX units, and so may be 0.2% too short. The relaxed volume is 9.3% larger."], "notes_on_the_results": {"notes": ["Relaxed AuSn: space group P6_3/mmc, 4 atoms in the primitive cell, 24.43 Å³ per atom, 10.73 g/cm³", "Neighbours: Au has 2 Au at 2.85 Å and 6 Sn at 2.94 Å. Sn has 6 Au at 2.94 Å. The shortest Sn–Sn distance is 3.84 Å.", "Formation energy: −0.172 eV per atom, from fcc Au (space group Fm-3m) and grey Sn (space group Fd-3m).", "Magnetism: no moments. No lower state came from starting with parallel spins.", "Band gap (revPBE): none, so it is a metal. The density of states at the Fermi level, averaged over about 0.1 eV, is 0.35 per eV per atom."]}, "run_times": {"this_calculation": ["revPBE single point, 4 runs (4 atoms): from 4 s (384 k-points, light settings) to 5 s (384 k-points, spin-polarised, light settings) on 4 vCPUs (AMD EPYC), summing to 19 s.", "revPBE relaxation, 2 runs (4 atoms): 8 s (567 k-points, 6 steps) and 17 s (2,700 k-points, 5 steps) on 4 vCPUs (AMD EPYC).", "revPBE single point with band energies (4 atoms, 567 k-points, bands at 201 k-points): 12 s on 4 vCPUs (AMD EPYC).", "Together these used 3.7 vCPU-minutes."]}}